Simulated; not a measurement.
{"material": "amorphous Si₀.₉Ca₀.₁O₁.₉ on Si", "family": "amorphous insulators on silicon, germanium and other cubic channels", "design": {"channel": "Si", "host": "Si", "guest": "Ca", "share": 0.1, "nitrogen": 0}, "what": "one periodic stack of amorphous Si₀.₉Ca₀.₁O₁.₉ and Si(001), with two interfaces", "formula": "Ca4O98Si127", "method": "A stack is periodic, with two abrupt interfaces on Si(001), and has no native oxide, interlayer, hydrogen or fixed charge. The insulator has just enough extra anions to take the electrons of the faces' cut bonds. The insulator was melted and quenched between the faces by the learned potential PET-MAD, with every mass set to 25 u, under restraints that keep the channel whole, its back bonds free of anions, the anions apart and the film unpolarised. Then r²SCAN relaxed it for up to about eight steps at one k-point, with the channel's inner planes held, and lined up the two sides by the potentials at their atoms. The insulator's edges are medians over 6 cells of the glass alone, which PET-MAD quenched and r²SCAN relaxed. They are from PBE0 with 1/ε∞ of exact exchange, in one snapshot of PET-MAD's zero-point and 300 K vibrations. The channel's edges are HSE06's at r²SCAN's lattice, with the valence edge raised as spin–orbit coupling raises r²SCAN's. The code is our DFT code, but for the channel's lattice and spin–orbit shift and the glass's ε∞, which are VASP's.", "check_against_measurements": {"summary": "This method failed its check, against internal photoemission from one group on 12 channels and photoemission from seven groups on silicon. Between channels, a change in the insulator's conduction edge over the channel's valence edge was 0.68 eV off (root mean square), where 0.5 was allowed and predicting no change gives 0.70. A change of insulator was 0.69 eV off for electrons, against 0.64, and 0.87 for holes, against 0.92. Without silica, both were about twice as far off as predicting no change. Against internal photoemission, the conduction edges of insulators other than silica lay 0.5 eV too low on silicon, on average, and 0.5 eV too high on germanium. Barriers for holes were 0.7 eV too high on average, and Al₂O₃'s and HfO₂'s on silicon 0.9 to 2.3 eV too high. Nine of the alloy channels weren't compared, SiGe among them. The channel's gap, which the barrier for electrons subtracts, is unchecked, as are the density, the permittivity and the bonds.", "properties": {}}, "caveats": ["The potential feels no long-range field, and it sets where the ions near the interface end up, and so the interface's dipole. Melting eight pairs again in r²SCAN moved their mean barriers by up to 0.7 eV, and the standard errors leave that out.", "A stack has a gap if r²SCAN gives it over 0.3 eV at its one k-point. The others are averaged in, and the mean is unsound if they are the majority.", "By our own rule, a cell is partly crystallised if its cations' strongest Bragg peak is over half a perfect crystal's. Glassy ones have 0.15 to 0.4 of it, and some lie between.", "The hybrid's gaps of these glasses can miss those of real films by about 2 eV either way. Silica's is 9.9 eV against a measured 8.9 (Afanas'ev and Stesmans, 2000)."], "against_photoemission": "This very pair wasn't compared. In the check's SiO₂ on Si, the insulator's conduction edge over the channel's valence edge is 0.11 eV below the median of 3 series of measurements (whose values span 0.2 eV), and the barrier for holes is 1.13 eV above the median of 5 series of measurements (whose values span 0.5 eV). This design may miss by another amount.", "this_stack": {"electron_barrier_ev": 1.897, "hole_barrier_ev": 5.647, "r2scan_gap_at_one_k_point_ev": 1.254}, "mean_of_all_stacks": {"electron_barrier_ev": 2.688, "hole_barrier_ev": 4.856, "percent_with_a_gap": 70.0}, "partly_crystallised": false, "strongest_bragg_peak_of_the_cations": 0.207, "mean_atom_of_the_channel_faces": {"bonds_to_insulator_anions": 2.062, "bonds_to_insulator_cations": 0.0, "bonds_along_the_face": 0.0, "share_with_under_four_bonds": 0.0}, "largest_force_left_ev_angstrom": 0.108, "quench_ps": 13.8, "structure_from_learned_potential": {"lattice_angstrom": [[10.88, 0.0, 0.0], [0.0, 10.88, 0.0], [0.0, 0.0, 31.569]], "sites_fractional": [["Si", 0.0156, 0.0255, 0.419], ["Si", 0.2215, 0.2256, 0.431], ["Si", 0.9955, 0.5002, 0.4167], ["Si", 0.2003, 0.7086, 0.4317], ["Si", 0.4637, 0.9855, 0.4366], ["Si", 0.7944, 0.2998, 0.4328], ["Si", 0.4994, 0.5382, 0.4373], ["Si", 0.7283, 0.718, 0.4297], ["Si", 0.1293, 0.368, 0.3835], ["Si", 0.373, 0.126, 0.3893], ["Si", 0.1251, 0.869, 0.387], ["Si", 0.3641, 0.6299, 0.3887], ["Si", 0.6178, 0.3822, 0.3961], ["Si", 0.8701, 0.1428, 0.3849], ["Si", 0.618, 0.8781, 0.394], ["Si", 0.8614, 0.6247, 0.3809], ["Si", 0.0007, 0.2518, 0.3412], ["Si", 0.2532, 0.9975, 0.3452], ["Si", 0.9968, 0.7507, 0.3432], ["Si", 0.2531, 0.4991, 0.3438], ["Si", 0.5017, 0.2526, 0.3481], ["Si", 0.7447, 0.0004, 0.3473], ["Si", 0.4984, 0.7538, 0.3468], ["Si", 0.7376, 0.4919, 0.3439], ["Si", 0.125, 0.125, 0.3015], ["Si", 0.375, 0.375, 0.3015], ["Si", 0.125, 0.625, 0.3015], ["Si", 0.375, 0.875, 0.3015], ["Si", 0.625, 0.125, 0.3015], ["Si", 0.875, 0.375, 0.3015], ["Si", 0.625, 0.625, 0.3015], ["Si", 0.875, 0.875, 0.3015], ["Si", 0.0, 0.0, 0.2585], ["Si", 0.25, 0.25, 0.2585], ["Si", 0.0, 0.5, 0.2585], ["Si", 0.25, 0.75, 0.2585], ["Si", 0.5, 0.0, 0.2585], ["Si", 0.75, 0.25, 0.2585], ["Si", 0.5, 0.5, 0.2585], ["Si", 0.75, 0.75, 0.2585], ["Si", 0.125, 0.375, 0.2154], ["Si", 0.375, 0.125, 0.2154], ["Si", 0.125, 0.875, 0.2154], ["Si", 0.375, 0.625, 0.2154], ["Si", 0.625, 0.375, 0.2154], ["Si", 0.875, 0.125, 0.2154], ["Si", 0.625, 0.875, 0.2154], ["Si", 0.875, 0.625, 0.2154], ["Si", 0.0, 0.25, 0.1723], ["Si", 0.25, 0.0, 0.1723], ["Si", 0.0, 0.75, 0.1723], ["Si", 0.25, 0.5, 0.1723], ["Si", 0.5, 0.25, 0.1723], ["Si", 0.75, 0.0, 0.1723], ["Si", 0.5, 0.75, 0.1723], ["Si", 0.75, 0.5, 0.1723], ["Si", 0.125, 0.125, 0.1292], ["Si", 0.375, 0.375, 0.1292], ["Si", 0.125, 0.625, 0.1292], ["Si", 0.375, 0.875, 0.1292], ["Si", 0.625, 0.125, 0.1292], ["Si", 0.875, 0.375, 0.1292], ["Si", 0.625, 0.625, 0.1292], ["Si", 0.875, 0.875, 0.1292], ["Si", 0.9931, 0.9997, 0.0854], ["Si", 0.2527, 0.2503, 0.0855], ["Si", 0.0021, 0.4952, 0.0863], ["Si", 0.2558, 0.7454, 0.0868], ["Si", 0.497, 0.0052, 0.0852], ["Si", 0.7518, 0.245, 0.0821], ["Si", 0.5036, 0.5004, 0.0853], ["Si", 0.7479, 0.7539, 0.0872], ["Si", 0.1243, 0.3691, 0.0416], ["Si", 0.3877, 0.1399, 0.0399], ["Si", 0.1301, 0.876, 0.0476], ["Si", 0.3663, 0.6117, 0.0416], ["Si", 0.6391, 0.3883, 0.0402], ["Si", 0.8628, 0.1043, 0.0358], ["Si", 0.6098, 0.8667, 0.0443], ["Si", 0.8863, 0.6362, 0.0475], ["Si", 0.0202, 0.2164, 0.0016], ["Si", 0.2328, 0.0221, 0.0079], ["Si", 0.0455, 0.7218, 0.0054], ["Si", 0.2441, 0.4885, 0.9938], ["Si", 0.4893, 0.3019, 0.9961], ["Si", 0.725, 0.9575, 0.9911], ["Si", 0.5046, 0.7226, 0.0003], ["Si", 0.7455, 0.5528, 0.0004], ["Si", 0.4561, 0.7946, 0.9021], ["O", 0.1011, 0.9072, 0.6428], ["O", 0.3152, 0.5505, 0.731], ["O", 0.9578, 0.6879, 0.8125], ["O", 0.6184, 0.6271, 0.4477], ["Si", 0.9637, 0.6109, 0.7679], ["O", 0.8283, 0.5391, 0.6003], ["O", 0.9626, 0.6283, 0.5416], ["O", 0.6644, 0.3878, 0.8138], ["O", 0.7365, 0.7341, 0.5603], ["O", 0.3586, 0.2662, 0.7711], ["Si", 0.8056, 0.4364, 0.8094], ["Si", 0.7793, 0.2625, 0.6661], ["O", 0.8883, 0.8915, 0.6795], ["O", 0.3741, 0.1393, 0.5577], ["O", 0.8021, 0.3375, 0.5546], ["O", 0.722, 0.7723, 0.7256], ["O", 0.5862, 0.2671, 0.956], ["Si", 0.6483, 0.0223, 0.6451], ["O", 0.5174, 0.0481, 0.482], ["Si", 0.3596, 0.1982, 0.8175], ["O", 0.0594, 0.0099, 0.8164], ["O", 0.9415, 0.686, 0.7243], ["O", 0.0603, 0.2844, 0.7407], ["O", 0.6163, 0.6253, 0.9943], ["O", 0.549, 0.7291, 0.6131], ["O", 0.5945, 0.4019, 0.8902], ["Si", 0.5613, 0.034, 0.9129], ["O", 0.938, 0.9523, 0.4543], ["O", 0.8186, 0.7488, 0.4704], ["Ca", 0.3158, 0.9556, 0.5241], ["O", 0.9347, 0.0055, 0.6012], ["O", 0.529, 0.0842, 0.6239], ["O", 0.2862, 0.6686, 0.8057], ["Si", 0.8827, 0.4026, 0.5915], ["O", 0.9944, 0.7586, 0.958], ["O", 0.7316, 0.9548, 0.4943], ["O", 0.4163, 0.0746, 0.9147], ["O", 0.4229, 0.0821, 0.7272], ["O", 0.3735, 0.3876, 0.9835], ["O", 0.8473, 0.5106, 0.8513], ["Si", 0.2134, 0.8897, 0.7295], ["O", 0.8702, 0.3048, 0.7982], ["O", 0.029, 0.4203, 0.5754], ["O", 0.0548, 0.6101, 0.8855], ["Si", 0.4804, 0.6566, 0.6522], ["Ca", 0.7092, 0.1544, 0.8086], ["O", 0.846, 0.5178, 0.7689], ["Si", 0.428, 0.9874, 0.7673], ["O", 0.2873, 0.0847, 0.6313], ["O", 0.8528, 0.7321, 0.8892], ["O", 0.9015, 0.4051, 0.4435], ["Si", 0.9542, 0.278, 0.9052], ["O", 0.9848, 0.1645, 0.8726], ["Si", 0.3084, 0.6009, 0.5087], ["O", 0.5632, 0.898, 0.8903], ["O", 0.8045, 0.2981, 0.9041], ["Si", 0.54, 0.3997, 0.8426], ["O", 0.6064, 0.9513, 0.6869], ["O", 0.2456, 0.7118, 0.482], ["Si", 0.2938, 0.9857, 0.9166], ["O", 0.6489, 0.3266, 0.6565], ["Si", 0.2429, 0.9445, 0.6393], ["O", 0.1987, 0.478, 0.9434], ["Si", 0.9951, 0.9984, 0.7702], ["O", 0.129, 0.045, 0.5456], ["O", 0.1939, 0.5097, 0.5248], ["Si", 0.9565, 0.8921, 0.6338], ["O", 0.9406, 0.8882, 0.531], ["O", 0.6312, 0.0273, 0.958], ["O", 0.8806, 0.3184, 0.6332], ["O", 0.3264, 0.8608, 0.8919], ["O", 0.3368, 0.6583, 0.6391], ["Ca", 0.2014, 0.2485, 0.5384], ["O", 0.7774, 0.8438, 0.9613], ["Si", 0.2286, 0.6299, 0.7595], ["Si", 0.109, 0.1007, 0.8537], ["O", 0.6038, 0.2134, 0.7559], ["O", 0.7571, 0.2441, 0.4789], ["O", 0.8989, 0.1107, 0.7628], ["Si", 0.6321, 0.8174, 0.5836], ["O", 0.1715, 0.751, 0.7364], ["O", 0.828, 0.2884, 0.7132], ["Si", 0.2831, 0.7068, 0.5951], ["O", 0.1294, 0.1186, 0.9907], ["O", 0.4467, 0.6741, 0.8732], ["Si", 0.4706, 0.221, 0.7377], ["O", 0.1727, 0.0385, 0.8942], ["Si", 0.591, 0.8344, 0.7172], ["O", 0.2625, 0.2784, 0.4753], ["Si", 0.9243, 0.2565, 0.7511], ["O", 0.1477, 0.6172, 0.0001], ["Si", 0.3573, 0.594, 0.8423], ["O", 0.6678, 0.1306, 0.5441], ["O", 0.8123, 0.5913, 0.9543], ["O", 0.4704, 0.7652, 0.9518], ["O", 0.2603, 0.5039, 0.8658], ["Si", 0.0834, 0.5521, 0.5572], ["O", 0.9791, 0.2609, 0.9546], ["O", 0.506, 0.7299, 0.6956], ["Si", 0.4058, 0.1511, 0.6067], ["O", 0.4389, 0.3162, 0.6992], ["Ca", 0.2278, 0.3753, 0.7262], ["O", 0.3578, 0.6699, 0.5518], ["O", 0.0903, 0.6021, 0.4382], ["O", 0.5389, 0.8894, 0.7619], ["O", 0.1492, 0.6437, 0.591], ["Si", 0.8639, 0.8116, 0.7221], ["O", 0.3, 0.9178, 0.7696], ["O", 0.5126, 0.5125, 0.6529], ["O", 0.454, 0.2782, 0.8449], ["O", 0.6338, 0.1454, 0.8863], ["O", 0.9126, 0.1356, 0.5319], ["Si", 0.8619, 0.6708, 0.5781], ["O", 0.3523, 0.905, 0.4539], ["O", 0.8991, 0.8864, 0.7649], ["Si", 0.5071, 0.3653, 0.6561], ["O", 0.5559, 0.9012, 0.5483], ["O", 0.7008, 0.9189, 0.6125], ["O", 0.7562, 0.1185, 0.6559], ["Si", 0.7854, 0.2119, 0.5278], ["Si", 0.8582, 0.8812, 0.4885], ["O", 0.274, 0.9495, 0.9651], ["O", 0.436, 0.0678, 0.8111], ["O", 0.2914, 0.9039, 0.6857], ["Si", 0.142, 0.4937, 0.8974], ["Si", 0.6573, 0.2812, 0.9117], ["O", 0.1151, 0.1195, 0.4405], ["O", 0.4164, 0.5312, 0.4826], ["Si", 0.9865, 0.0187, 0.5528], ["O", 0.4239, 0.2985, 0.6193], ["O", 0.4621, 0.5066, 0.8214], ["Si", 0.929, 0.636, 0.8598], ["O", 0.099, 0.5467, 0.7663], ["O", 0.2197, 0.1861, 0.8336], ["O", 0.0485, 0.3801, 0.8872], ["Si", 0.8567, 0.7314, 0.9411], ["Si", 0.6156, 0.012, 0.5182], ["O", 0.2894, 0.8586, 0.598], ["O", 0.0981, 0.9846, 0.7332], ["O", 0.9244, 0.7611, 0.6121]]}, "structure_after_r2scan": {"lattice_angstrom": [[10.88, 0.0, 0.0], [0.0, 10.88, 0.0], [0.0, 0.0, 31.569]], "sites_fractional": [["Si", 0.0211, 0.0271, 0.4211], ["Si", 0.2265, 0.2267, 0.4308], ["Si", 0.9967, 0.5009, 0.418], ["Si", 0.2016, 0.7072, 0.4319], ["Si", 0.4659, 0.9828, 0.4353], ["Si", 0.7982, 0.3002, 0.4331], ["Si", 0.504, 0.5392, 0.4364], ["Si", 0.7307, 0.718, 0.4294], ["Si", 0.1301, 0.369, 0.3847], ["Si", 0.3759, 0.1263, 0.3893], ["Si", 0.1264, 0.8699, 0.388], ["Si", 0.3651, 0.6291, 0.3889], ["Si", 0.6208, 0.3822, 0.3967], ["Si", 0.874, 0.1421, 0.3863], ["Si", 0.6213, 0.8777, 0.3941], ["Si", 0.864, 0.6247, 0.3812], ["Si", 0.0019, 0.2524, 0.3417], ["Si", 0.254, 0.9975, 0.3452], ["Si", 0.9986, 0.7521, 0.3434], ["Si", 0.2529, 0.4987, 0.3438], ["Si", 0.5032, 0.2532, 0.3477], ["Si", 0.747, 0.0016, 0.3473], ["Si", 0.4991, 0.7539, 0.3466], ["Si", 0.7393, 0.4928, 0.344], ["Si", 0.125, 0.125, 0.3015], ["Si", 0.375, 0.375, 0.3015], ["Si", 0.125, 0.625, 0.3015], ["Si", 0.375, 0.875, 0.3015], ["Si", 0.625, 0.125, 0.3015], ["Si", 0.875, 0.375, 0.3015], ["Si", 0.625, 0.625, 0.3015], ["Si", 0.875, 0.875, 0.3015], ["Si", 0.0, 0.0, 0.2585], ["Si", 0.25, 0.25, 0.2585], ["Si", 0.0, 0.5, 0.2585], ["Si", 0.25, 0.75, 0.2585], ["Si", 0.5, 0.0, 0.2585], ["Si", 0.75, 0.25, 0.2585], ["Si", 0.5, 0.5, 0.2585], ["Si", 0.75, 0.75, 0.2585], ["Si", 0.125, 0.375, 0.2154], ["Si", 0.375, 0.125, 0.2154], ["Si", 0.125, 0.875, 0.2154], ["Si", 0.375, 0.625, 0.2154], ["Si", 0.625, 0.375, 0.2154], ["Si", 0.875, 0.125, 0.2154], ["Si", 0.625, 0.875, 0.2154], ["Si", 0.875, 0.625, 0.2154], ["Si", 0.0, 0.25, 0.1723], ["Si", 0.25, 0.0, 0.1723], ["Si", 0.0, 0.75, 0.1723], ["Si", 0.25, 0.5, 0.1723], ["Si", 0.5, 0.25, 0.1723], ["Si", 0.75, 0.0, 0.1723], ["Si", 0.5, 0.75, 0.1723], ["Si", 0.75, 0.5, 0.1723], ["Si", 0.125, 0.125, 0.1292], ["Si", 0.375, 0.375, 0.1292], ["Si", 0.125, 0.625, 0.1292], ["Si", 0.375, 0.875, 0.1292], ["Si", 0.625, 0.125, 0.1292], ["Si", 0.875, 0.375, 0.1292], ["Si", 0.625, 0.625, 0.1292], ["Si", 0.875, 0.875, 0.1292], ["Si", 0.9939, 0.9992, 0.0858], ["Si", 0.2537, 0.2491, 0.0857], ["Si", 0.003, 0.4945, 0.0867], ["Si", 0.2558, 0.7453, 0.0873], ["Si", 0.4979, 0.0048, 0.0857], ["Si", 0.7534, 0.2432, 0.0827], ["Si", 0.5049, 0.5005, 0.0857], ["Si", 0.7485, 0.7531, 0.0878], ["Si", 0.1247, 0.368, 0.0422], ["Si", 0.3903, 0.1393, 0.0402], ["Si", 0.1318, 0.8766, 0.0483], ["Si", 0.3679, 0.613, 0.0424], ["Si", 0.6427, 0.3876, 0.0415], ["Si", 0.863, 0.1021, 0.0358], ["Si", 0.6115, 0.8665, 0.045], ["Si", 0.8869, 0.6366, 0.0484], ["Si", 0.0217, 0.2144, 0.0035], ["Si", 0.2352, 0.0228, 0.0091], ["Si", 0.0467, 0.7221, 0.007], ["Si", 0.2478, 0.4882, 0.9965], ["Si", 0.4926, 0.3015, 0.9987], ["Si", 0.7275, 0.9553, 0.9926], ["Si", 0.5074, 0.7226, 0.0022], ["Si", 0.7453, 0.5539, 0.0022], ["Si", 0.4598, 0.7942, 0.904], ["O", 0.1077, 0.8987, 0.6457], ["O", 0.3192, 0.5405, 0.7332], ["O", 0.9643, 0.6897, 0.8144], ["O", 0.6198, 0.6307, 0.4489], ["Si", 0.9699, 0.6122, 0.7701], ["O", 0.8395, 0.5337, 0.6018], ["O", 0.9709, 0.6262, 0.5427], ["O", 0.6758, 0.3846, 0.8163], ["O", 0.7437, 0.7257, 0.5616], ["O", 0.3691, 0.2623, 0.7717], ["Si", 0.8153, 0.4364, 0.8105], ["Si", 0.7883, 0.256, 0.6653], ["O", 0.8937, 0.8891, 0.681], ["O", 0.3752, 0.1297, 0.5588], ["O", 0.8029, 0.3332, 0.5559], ["O", 0.7291, 0.7695, 0.728], ["O", 0.5886, 0.2669, 0.9576], ["Si", 0.6543, 0.0151, 0.6454], ["O", 0.5149, 0.0413, 0.483], ["Si", 0.3681, 0.1955, 0.8184], ["O", 0.0653, 0.0121, 0.8173], ["O", 0.9508, 0.6877, 0.7265], ["O", 0.0689, 0.2807, 0.7393], ["O", 0.6155, 0.6228, 0.9934], ["O", 0.5565, 0.724, 0.6133], ["O", 0.6006, 0.4005, 0.8919], ["Si", 0.5646, 0.0334, 0.9146], ["O", 0.9517, 0.9551, 0.4591], ["O", 0.8222, 0.7488, 0.4703], ["Ca", 0.3157, 0.9479, 0.5201], ["O", 0.9433, 0.0014, 0.6037], ["O", 0.5341, 0.0771, 0.6249], ["O", 0.2953, 0.6637, 0.8068], ["Si", 0.8894, 0.3966, 0.5912], ["O", 0.9963, 0.7596, 0.9595], ["O", 0.7348, 0.9563, 0.4926], ["O", 0.4199, 0.0744, 0.9153], ["O", 0.4349, 0.0788, 0.7285], ["O", 0.3782, 0.3881, 0.9857], ["O", 0.8606, 0.5075, 0.8524], ["Si", 0.2206, 0.8841, 0.7305], ["O", 0.8814, 0.307, 0.7973], ["O", 0.0347, 0.4133, 0.5743], ["O", 0.0656, 0.6108, 0.8864], ["Si", 0.4891, 0.6492, 0.6518], ["Ca", 0.7238, 0.1565, 0.8124], ["O", 0.8501, 0.5215, 0.7704], ["Si", 0.435, 0.9832, 0.7683], ["O", 0.2933, 0.0767, 0.6332], ["O", 0.8592, 0.7292, 0.8908], ["O", 0.9032, 0.4065, 0.4456], ["Si", 0.9602, 0.279, 0.907], ["O", 0.9917, 0.168, 0.873], ["Si", 0.3132, 0.5993, 0.5078], ["O", 0.567, 0.8975, 0.8919], ["O", 0.8097, 0.2967, 0.9042], ["Si", 0.5491, 0.3973, 0.8443], ["O", 0.6126, 0.9437, 0.6874], ["O", 0.2497, 0.7132, 0.4829], ["Si", 0.2977, 0.9849, 0.9177], ["O", 0.6592, 0.3215, 0.6548], ["Si", 0.2492, 0.9359, 0.6403], ["O", 0.2097, 0.482, 0.945], ["Si", 0.0023, 0.9977, 0.771], ["O", 0.1304, 0.0335, 0.5461], ["O", 0.1988, 0.5074, 0.5239], ["Si", 0.9633, 0.8866, 0.6354], ["O", 0.932, 0.8842, 0.534], ["O", 0.6322, 0.027, 0.96], ["O", 0.8915, 0.3106, 0.6329], ["O", 0.3301, 0.8598, 0.8931], ["O", 0.3451, 0.6499, 0.6395], ["Ca", 0.2013, 0.2359, 0.5357], ["O", 0.7772, 0.8426, 0.9616], ["Si", 0.2345, 0.6229, 0.7614], ["Si", 0.1155, 0.1028, 0.8545], ["O", 0.615, 0.2082, 0.7593], ["O", 0.7632, 0.2409, 0.4795], ["O", 0.9074, 0.1106, 0.7631], ["Si", 0.64, 0.8119, 0.5835], ["O", 0.1814, 0.7451, 0.7381], ["O", 0.8351, 0.285, 0.7125], ["Si", 0.289, 0.6981, 0.5956], ["O", 0.1314, 0.1183, 0.9913], ["O", 0.4528, 0.6741, 0.8746], ["Si", 0.4837, 0.217, 0.7395], ["O", 0.1777, 0.0387, 0.8948], ["Si", 0.5971, 0.8269, 0.7177], ["O", 0.2722, 0.2765, 0.4755], ["Si", 0.9324, 0.2553, 0.7502], ["O", 0.1447, 0.6145, 0.0015], ["Si", 0.3663, 0.591, 0.8439], ["O", 0.6699, 0.1262, 0.5443], ["O", 0.8142, 0.5901, 0.9559], ["O", 0.4705, 0.7656, 0.9536], ["O", 0.269, 0.5006, 0.8669], ["Si", 0.0902, 0.5462, 0.5569], ["O", 0.98, 0.2598, 0.9562], ["O", 0.5168, 0.7191, 0.6958], ["Si", 0.4099, 0.1423, 0.6072], ["O", 0.4562, 0.3115, 0.7005], ["Ca", 0.2392, 0.365, 0.7244], ["O", 0.3624, 0.6632, 0.5522], ["O", 0.0907, 0.6026, 0.4407], ["O", 0.5411, 0.8805, 0.7621], ["O", 0.156, 0.6315, 0.5927], ["Si", 0.8701, 0.8112, 0.724], ["O", 0.3053, 0.9167, 0.7707], ["O", 0.5214, 0.505, 0.6525], ["O", 0.4632, 0.2755, 0.8455], ["O", 0.6398, 0.144, 0.8883], ["O", 0.9155, 0.1334, 0.5351], ["Si", 0.8704, 0.666, 0.5792], ["O", 0.3526, 0.9033, 0.4523], ["O", 0.9045, 0.8871, 0.7667], ["Si", 0.5171, 0.3579, 0.6557], ["O", 0.5649, 0.8953, 0.5483], ["O", 0.7082, 0.9121, 0.6132], ["O", 0.7614, 0.1118, 0.6571], ["Si", 0.7877, 0.2081, 0.5282], ["Si", 0.861, 0.8808, 0.4887], ["O", 0.2769, 0.95, 0.9661], ["O", 0.4413, 0.0635, 0.8123], ["O", 0.2997, 0.8968, 0.687], ["Si", 0.1517, 0.4939, 0.8994], ["Si", 0.6627, 0.28, 0.9141], ["O", 0.1198, 0.1215, 0.4432], ["O", 0.4214, 0.5303, 0.4823], ["Si", 0.9872, 0.0128, 0.5541], ["O", 0.4287, 0.2892, 0.621], ["O", 0.4727, 0.505, 0.8231], ["Si", 0.9385, 0.6356, 0.8618], ["O", 0.1031, 0.5444, 0.7692], ["O", 0.2276, 0.1865, 0.8343], ["O", 0.0571, 0.3805, 0.8902], ["Si", 0.8593, 0.7297, 0.9429], ["Si", 0.6184, 0.0083, 0.5174], ["O", 0.2939, 0.8495, 0.5995], ["O", 0.1048, 0.9787, 0.7342], ["O", 0.9302, 0.755, 0.6144]]}, "definitions": "The barrier for holes is the channel's valence edge less the insulator's, and that for electrons is the insulator's conduction edge less the channel's. By our own rule, the glass's valence edge passes over one filled level for every 20 anions, which in oxides usually puts it 0.2 to 0.7 eV under the highest, and with nitrogen can put it further. Its conduction edge passes over up to as many empty levels that are spread over fewer than ten atoms.", "run_times": ["r²SCAN and HSE06 on the channel's crystal in our DFT code (8 atoms): 26 s on 16 vCPUs (Intel Xeon).", "melt, quench and vibrations of the glass with PET-MAD, 6 runs (116 atoms): 1,632 to 4,626 s each on 4 vCPUs (AMD EPYC, Intel Xeon).", "r²SCAN relaxation of the glass in our DFT code, 6 runs (116 atoms): 121 to 606 s each on 16 vCPUs (AMD EPYC, Intel Xeon).", "levels of the glass in our DFT code, once with HSE06 and twice with dielectric-dependent PBE0, 6 runs (116 atoms): 192 to 542 s each on 16 vCPUs (AMD EPYC, Intel Xeon).", "melt and quench of the insulator on the channel with PET-MAD, 10 runs (229 atoms): 772 to 1,442 s each on 16 vCPUs (AMD EPYC, Intel Xeon).", "r²SCAN relaxation of the stack in our DFT code, 10 runs (229 atoms): 102 to 323 s each on 16 vCPUs (AMD EPYC, Intel Xeon)."]}